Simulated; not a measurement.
{"formula": "Pd2Si", "space_group": "P4/nmm", "property": "surface energy and work function", "of": {"face": "(1 0 0)", "termination": "half a plane of Pd2Si, with Pd2Si at 1.88 Å beneath it as cut"}, "method": {"name": "r²SCAN on a slab", "program": "dft", "known_error": "In our r²SCAN tests, work functions were 0.2 eV too low on average and up to 0.7 (37 faces of 16 crystals), and five elements' mean surface energies within 21% of measurement; compounds' are untested."}, "notes": ["The surface stress is rough: in our test on one face of a metal, it went from 0.8 to 1.9 N/m with the mesh and the thickness.", "The cut leaves half of one plane on each side, and a face that ends in a whole plane can have very different values.", "The cut breaks 34.3 Pd–Pd (2.66 to 3.08 Å) and 25.7 Pd–Si (2.45 to 2.76 Å) bonds per nm², for the two new faces together.", "The slab is bare and stoichiometric. A learned potential (PET-OMat) chose its cut and starting positions, from which r²SCAN relaxed it. A reconstruction may have been missed, and no other thickness was tried."], "structure": {"origin_choice": 2, "cell": {"a": 3.756, "c": 6.209}, "sites": [["Pd", "2a", 0.75, 0.25, 0], ["Pd", "2c", 0.25, 0.25, 0.375], ["Si", "2c", 0.25, 0.25, 0.7465]], "relaxed_in": "r²SCAN", "starting_structure": "a calculated one from the Alexandria database", "slab": {"atoms": 48, "thickness_A": 15.0, "surface_cell": {"a": 3.76, "b": 12.42, "gamma": 90.0}}}, "values": {"surface_energy_J_per_m2": 1.38, "work_function_eV": 4.6, "tensile_surface_stress_averaged_over_directions_N_per_m": -0.2, "outer_atoms_move_out_from_slab_middle_A": {"Pd": {"least": -0.59, "greatest": -0.05}, "Si": -0.47}}, "measured": ["Measured on Pd2Si (P-62m): work function 5.1 eV."], "ground_state": {"method": "r²SCAN", "program": "dft", "energy_above_hull_meV_per_atom": 62, "magnetic_order": "none"}, "notes_on_the_results": {"notes": ["Another cut of this face gives 1.37 J/m².", "The remaining notes are on the crystal's structure and ground state.", "The crystal lies 62 meV per atom above another structure of this formula, a measured one (COD 9017376) in space group P-62m."]}, "run_times": {"this_property": ["The learned potential PET-OMat, first guess at the structure, which DFT may not use (6 atoms): 7 s on 4 vCPUs (Intel Xeon).", "The learned potential PET-OMat, screening and relaxations of candidate slabs, 3 runs (at most 112 atoms): from 42 s (1 face) to 4.8 min (12 faces) on 16 vCPUs (AMD EPYC), summing to 6.2 min.", "r²SCAN relaxation in a fixed cell, 4 runs (cell with vacuum): from 27 s (24 atoms, 60 k-points, 5 steps) to 62 s (48 atoms, 30 k-points, 5 steps) on 16 vCPUs (AMD EPYC), summing to 2.7 min.", "r²SCAN single point, 6 runs: from 12 s (12 atoms, 11×11×11 k-mesh) to 80 s (48 atoms, 75 k-points, cell with vacuum) on 16 vCPUs (AMD EPYC), summing to 4.2 min.", "r²SCAN single point, 2 runs (6 atoms): 26 s (2,430 k-points) and 96 s (3,267 k-points) on 4 vCPUs (AMD EPYC).", "Together these used 3.6 vCPU-hours.", "These runs were for 4 cuts of its faces together."]}}